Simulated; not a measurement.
{"formula": "K4Mg3H10", "space_group": "I4/mmm", "property": "band gap", "method": {"name": "HSE06, without phonons or spin–orbit coupling, but for the values that name the coupling", "program": "dft", "known_error": "In our tests on crystals other than halides to which it gave 4 to 6 eV, HSE06 missed 14 measured band gaps by 0.4 eV on average, nearly always too narrow, and 28 edges of absorption by as much, either way."}, "notes": ["HSE06's band edges were sought on its k-mesh, at points where the ground state's bands lie at or near their edges, and where its own levels pointed to a narrower gap. So a place that symmetry doesn't fix is usually taken from those bands, and is only rough.", "Coordinates of k are in the reciprocal axes of the conventional cell."], "structure": {"cell": {"a": 3.999, "c": 29.49}, "sites": [["K", "4e", 0, 0, 0.2987], ["K", "4e", 0, 0, 0.4326], ["Mg", "2a", 0, 0, 0], ["Mg", "4e", 0, 0, 0.1356], ["H", "4c", 0, 0.5, 0], ["H", "4e", 0, 0, 0.0677], ["H", "4e", 0, 0, 0.2032], ["H", "8g", 0, 0.5, 0.1352]], "relaxed_in": "r²SCAN", "starting_structure": "a calculated one from the Alexandria database"}, "values": {"band_gap_eV": 4.12, "gap_type": "indirect", "valence_top_at": "Γ", "conduction_bottom_at": "zone-boundary point k = (0.5, 0.5, 0)", "least_direct_gap_eV": 4.8, "least_direct_gap_at": "near k = (0.5, 0, 0)", "band_gap_with_spin_orbit_eV": 4.12}, "ground_state": {"method": "r²SCAN", "program": "dft", "energy_above_hull_meV_per_atom": 0, "band_gap_eV": 3.73, "magnetic_order": "none"}, "notes_on_the_results": {"notes": ["Spin–orbit coupling doesn't change the gap in r²SCAN on this structure, and so is taken not to change HSE06's."]}, "run_times": {"this_property": ["HSE06 single point with band energies (17 atoms, 25 k-points, bands at 6 k-points): 10 s on 16 vCPUs (AMD EPYC).", "r²SCAN+SOC single point with band energies (17 atoms, 49 k-points, with a search for the band edges over many further k-points): 11 s on 16 vCPUs (AMD EPYC).", "Together these used 5.6 vCPU-minutes.", "Of these, the runs added for a study of the band edges with spin–orbit coupling (methods run: r²SCAN+SOC) used 2.9 vCPU-minutes.", "A calculation may also rest on runs that weren't added for it."]}}